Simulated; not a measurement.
{"material": "amorphous SiO₂/largely crystalline HfO₂ with an oxide layer of 50% La and 50% Pa", "family": "dipole layers between amorphous silica and largely crystalline hafnia", "design": {"dopant": "La", "codopant": "Pa", "share": 50}, "added_cations_1e14_per_cm2": {"La": 3.63, "Pa": 3.63}, "method": "Learned potentials made this structure. NEP89 quenched the two films, and PET-MAD relaxed them, and then, with every mass set to 25 u, melted the middle of the stack at 5000 K, held it at 3200 K for 4.5 ps, cooled it to 1400 K in 9 ps and then to 100 K, and relaxed it. r²SCAN at 500 eV (PAW, Γ point, dipole correction) then relaxed it for up to 12 steps, towards 0.12 eV/Å. Atoms tagged 0 stayed where the potentials put them, and those tagged 2 moved as one body. The undoped stacks' and crystalline oxides' values were calculated beforehand in the DFT code, with the same PAW files. A threshold shift is the vacuum step of a blank, which is the same stack with a layer of HfO₂, less this stack's.", "check_against_measurements": "This method missed its check: for six elements, differences between mean shifts were 0.32 V off, where 0.25 was allowed and predicting no change gives 0.44. That supports a large change's direction, and not its size. The other quantities are unchecked. No measured shift was compared for Pa.", "limits": "There is no silicon channel, gate metal or fixed charge, and the layer was put at the interface by hand. The potentials have no explicit long-range electrostatics. PET-MAD's energies favour large dipoles more than r²SCAN's do, so it probably exaggerates differences between layers. The slab's free faces can set its gap. The melt's height is fixed by an assumed volume for each oxide, which the added thickness mostly repeats.", "note": "This is one small glass. Its step scatters from glass to glass by 0.6 to 1.2 V, depending on the layer, so only the mean of many is a prediction. A state's shares are as the DFT code divides it among the atoms, and another division would give other shares.", "zero_of_the_shifts": "The blank only adds HfO₂ to HfO₂, which should shift nothing, yet its vacuum step lies 0.26 ± 0.05 V from that of the stack with no layer, for an unknown cause. So the zero of these shifts is unsure by about that much, and those from the blank were mostly more negative than the measured ones.", "threshold_shift_of_all_cells_V": {"mean": -0.387, "standard_error": 0.07, "cells": 128, "mean_from_the_stack_with_no_layer": -0.122}, "r2SCAN": {"vacuum_step_hafnia_less_silica_eV": -1.186, "slab_gap_eV": 2.557, "highest_filled_state_shares": {"O": 0.95, "Si": 0.0, "Hf": 0.04, "La": 0.0, "Pa": 0.0}, "lowest_empty_state_shares": {"O": 0.09, "Si": 0.0, "Hf": 0.0, "La": 0.0, "Pa": 0.9}, "threshold_shift_V": -0.458, "largest_force_left_eV_per_angstrom": 0.101, "dopants": {"La": {"effective_coordination_number": 5.78, "oxygen_bond_angstrom": 2.443, "share_of_its_oxygens_on_Si": 0.48, "share_of_its_oxygens_on_Hf": 0.62}, "Pa": {"effective_coordination_number": 4.89, "oxygen_bond_angstrom": 2.149, "share_of_its_oxygens_on_Si": 0.32, "share_of_its_oxygens_on_Hf": 0.68}}, "Si_O_Si_bridges": 40, "oxygens_on_one_Si": 16, "O_O_bonds": 0}, "structure_from_the_learned_potentials": {"cell_angstrom": [10.5, 10.5, 30.0], "elements": "O Si Si O O Si Si O O Si O O Si O O O O O Si O O O O O O O O O Si O O Si O O O Si Si O O O Si O O O Si O O Si O O Si Si Si O Si O O O O Si O O Si Si Si O Si Si O O O O O O Hf O Hf Hf O O O O Hf Hf O Hf O O O O O O Hf Hf O O Hf Hf O O Hf O O Hf Hf O O O O Hf Hf O O Hf O O Hf O O O O O Hf O O Hf O Hf O Hf O O O O Hf O O O Hf O O O O Hf O O O La O Pa Pa O O O La O O O La O Pa O O O Pa O La O", "tags": "011101000001011010001111010101010000000011110111101000111001010111011001112211222121221112221211221122122221111211211122121212111222221211221121111111111111111111111111", "positions_angstrom": [[0.079, 10.281, 7.852], [1.324, 10.334, 17.262], [7.421, 5.786, 10.791], [0.676, 3.466, 9.963], [1.404, 2.57, 7.648], [7.021, 3.328, 9.294], [5.028, 10.358, 7.216], [2.867, 2.865, 5.538], [10.083, 4.404, 7.871], [9.795, 4.608, 6.26], [2.537, 8.238, 8.62], [6.553, 1.514, 12.597], [1.362, 2.436, 6.026], [8.849, 8.373, 12.172], [4.489, 0.458, 11.127], [9.0, 10.304, 5.692], [8.584, 6.768, 10.207], [5.268, 10.115, 8.795], [1.043, 3.939, 8.448], [8.203, 4.44, 5.909], [8.56, 9.295, 9.501], [6.099, 6.597, 11.309], [9.94, 2.545, 12.1], [0.242, 8.563, 10.314], [4.459, 1.349, 6.912], [3.494, 2.726, 16.543], [0.972, 0.906, 5.636], [4.38, 8.306, 10.493], [0.024, 10.211, 6.214], [8.491, 2.978, 9.889], [4.045, 9.175, 6.683], [5.303, 1.812, 11.555], [6.815, 3.069, 7.692], [0.403, 8.743, 5.693], [2.076, 5.134, 8.053], [9.358, 0.05, 8.904], [3.682, 5.298, 8.275], [0.218, 3.483, 5.499], [10.279, 6.094, 5.81], [7.656, 1.917, 5.573], [4.558, 6.742, 10.897], [1.599, 8.046, 12.8], [7.877, 4.891, 12.033], [4.193, 2.647, 12.415], [0.621, 7.326, 6.433], [4.094, 5.597, 9.818], [1.498, 9.367, 15.955], [5.193, 9.702, 10.35], [6.623, 9.594, 11.077], [2.228, 7.192, 6.222], [1.918, 6.645, 12.055], [4.264, 2.882, 6.384], [7.805, 0.562, 6.438], [8.265, 0.832, 7.983], [10.343, 1.566, 13.382], [5.905, 2.552, 10.216], [6.891, 4.92, 9.517], [6.435, 10.212, 6.434], [4.238, 3.925, 7.641], [0.924, 5.326, 14.543], [4.31, 6.599, 7.521], [1.575, 6.533, 10.451], [3.308, 7.849, 7.231], [9.922, 2.528, 10.477], [1.165, 7.681, 9.323], [10.039, 0.977, 10.037], [7.058, 3.302, 6.121], [9.15, 8.239, 10.59], [3.57, 6.522, 12.189], [5.545, 3.432, 5.504], [0.199, 7.421, 8.018], [9.515, 2.38, 14.536], [9.301, 7.417, 20.895], [5.092, 4.793, 17.766], [4.177, 3.829, 22.975], [0.295, 3.832, 24.449], [3.318, 9.009, 19.977], [5.158, 1.998, 20.259], [5.592, 5.584, 22.492], [3.063, 5.579, 22.687], [2.737, 0.328, 24.497], [0.225, 5.688, 19.632], [6.841, 2.078, 24.075], [1.698, 3.376, 17.268], [8.314, 5.579, 22.687], [6.842, 9.077, 24.075], [6.815, 6.96, 19.832], [9.547, 0.402, 20.881], [9.49, 7.406, 16.812], [7.986, 7.327, 24.499], [5.546, 3.832, 24.447], [5.59, 2.082, 22.49], [8.457, 9.269, 17.073], [1.592, 9.076, 24.077], [4.035, 0.271, 20.814], [3.768, 3.612, 20.735], [1.592, 5.578, 24.078], [4.178, 7.329, 22.976], [8.049, 8.77, 14.821], [0.125, 9.616, 18.176], [1.591, 2.078, 24.075], [0.296, 0.332, 24.448], [9.646, 0.126, 13.209], [9.429, 3.829, 22.975], [9.428, 7.33, 22.975], [0.295, 7.333, 24.451], [0.341, 2.083, 22.492], [8.293, 5.141, 18.421], [9.265, 3.785, 20.86], [8.596, 5.627, 20.223], [5.618, 3.178, 16.889], [3.064, 9.078, 22.687], [2.31, 5.016, 18.213], [9.336, 2.119, 16.619], [7.987, 0.328, 24.498], [4.546, 8.329, 16.413], [4.79, 10.264, 17.085], [6.696, 10.14, 16.762], [2.736, 7.326, 24.5], [3.063, 2.08, 22.686], [6.698, 3.192, 20.084], [8.313, 9.079, 22.687], [8.668, 5.525, 16.558], [2.738, 3.828, 24.501], [0.958, 1.415, 16.955], [9.427, 0.33, 22.974], [8.216, 9.116, 19.146], [8.283, 1.982, 20.263], [1.448, 8.377, 20.013], [4.177, 0.33, 22.974], [5.545, 0.333, 24.448], [0.343, 5.583, 22.493], [8.314, 2.08, 22.685], [5.545, 7.332, 24.451], [6.478, 8.938, 20.463], [0.342, 9.082, 22.491], [4.058, 0.384, 15.219], [1.453, 1.497, 13.674], [6.842, 5.578, 24.077], [5.592, 9.082, 22.492], [4.456, 7.712, 20.907], [5.333, 3.184, 14.865], [7.988, 3.828, 24.5], [10.085, 9.141, 20.174], [5.202, 1.642, 18.186], [5.484, 8.872, 13.47], [5.27, 9.208, 18.906], [3.465, 8.547, 14.364], [1.389, 2.872, 19.264], [3.365, 2.328, 14.384], [1.773, 4.515, 20.304], [8.613, 1.7, 18.38], [3.469, 7.327, 18.584], [9.79, 5.386, 14.758], [10.328, 8.567, 14.316], [9.377, 0.153, 16.093], [6.752, 0.552, 20.532], [10.272, 3.924, 16.984], [1.309, 7.121, 17.714], [1.254, 5.44, 12.926], [5.42, 6.87, 17.976], [7.636, 3.468, 16.216], [1.75, 4.011, 15.104], [2.772, 10.178, 18.08], [7.269, 9.69, 13.116], [1.535, 6.648, 15.301], [7.592, 3.449, 13.632], [6.887, 6.5, 16.504]]}, "structure_after_r2SCAN": {"cell_angstrom": [10.5, 10.5, 30.0], "elements": "O Si Si O O Si Si O O Si O O Si O O O O O Si O O O O O O O O O Si O O Si O O O Si Si O O O Si O O O Si O O Si O O Si Si Si O Si O O O O Si O O Si Si Si O Si Si O O O O O O Hf O Hf Hf O O O O Hf Hf O Hf O O O O O O Hf Hf O O Hf Hf O O Hf O O Hf Hf O O O O Hf Hf O O Hf O O Hf O O O O O Hf O O Hf O Hf O Hf O O O O Hf O O O Hf O O O O Hf O O O La O Pa Pa O O O La O O O La O Pa O O O Pa O La O", "tags": "011101000001011010001111010101010000000011110111101000111001010111011001112211222121221112221211221122122221111211211122121212111222221211221121111111111111111111111111", "positions_angstrom": [[0.079, 10.281, 7.852], [1.31, 10.637, 17.137], [7.433, 5.838, 10.736], [0.686, 3.47, 9.96], [1.404, 2.57, 7.648], [7.024, 3.366, 9.273], [5.028, 10.358, 7.216], [2.867, 2.865, 5.538], [10.083, 4.404, 7.871], [9.795, 4.608, 6.26], [2.537, 8.238, 8.62], [6.517, 1.554, 12.547], [1.362, 2.436, 6.026], [8.865, 8.495, 12.154], [4.468, 0.496, 11.089], [9.0, 10.304, 5.692], [8.61, 6.818, 10.198], [5.268, 10.115, 8.795], [1.043, 3.939, 8.448], [8.203, 4.44, 5.909], [8.54, 9.309, 9.488], [6.107, 6.633, 11.256], [9.895, 2.622, 12.053], [0.246, 8.616, 10.286], [4.459, 1.349, 6.912], [3.484, 3.031, 16.432], [0.972, 0.906, 5.636], [4.352, 8.33, 10.49], [0.024, 10.211, 6.214], [8.49, 3.0, 9.848], [4.045, 9.175, 6.683], [5.27, 1.859, 11.503], [6.815, 3.069, 7.692], [0.403, 8.743, 5.693], [2.076, 5.134, 8.053], [9.358, 0.05, 8.904], [3.682, 5.298, 8.275], [0.218, 3.483, 5.499], [10.279, 6.094, 5.81], [7.656, 1.917, 5.573], [4.556, 6.761, 10.877], [1.66, 8.18, 12.737], [7.913, 4.968, 11.976], [4.17, 2.726, 12.337], [0.621, 7.326, 6.433], [4.096, 5.601, 9.817], [1.489, 9.647, 15.849], [5.174, 9.721, 10.344], [6.608, 9.613, 11.061], [2.228, 7.192, 6.222], [1.947, 6.756, 12.031], [4.264, 2.882, 6.384], [7.805, 0.562, 6.438], [8.265, 0.832, 7.983], [10.306, 1.712, 13.362], [5.896, 2.607, 10.188], [6.916, 4.966, 9.464], [6.435, 10.212, 6.434], [4.238, 3.925, 7.641], [0.925, 5.556, 14.516], [4.31, 6.599, 7.521], [1.583, 6.584, 10.443], [3.308, 7.849, 7.231], [9.913, 2.55, 10.441], [1.161, 7.709, 9.312], [10.026, 0.988, 10.038], [7.058, 3.302, 6.121], [9.162, 8.286, 10.58], [3.586, 6.54, 12.182], [5.545, 3.432, 5.504], [0.199, 7.421, 8.018], [9.487, 2.594, 14.476], [9.28, 7.888, 20.761], [5.119, 5.264, 17.353], [4.151, 4.307, 22.843], [0.269, 4.31, 24.317], [3.278, 9.468, 19.858], [5.106, 2.466, 20.141], [5.566, 6.062, 22.36], [3.037, 6.057, 22.555], [2.711, 0.806, 24.366], [0.19, 6.089, 19.536], [6.814, 2.556, 23.943], [1.676, 3.668, 17.199], [8.288, 6.058, 22.555], [6.815, 9.556, 23.944], [6.822, 7.392, 19.751], [9.514, 0.868, 20.745], [9.596, 7.701, 16.686], [7.96, 7.806, 24.367], [5.52, 4.31, 24.315], [5.564, 2.56, 22.358], [8.255, 9.471, 16.892], [1.566, 9.555, 23.945], [4.004, 0.739, 20.679], [3.712, 4.03, 20.605], [1.565, 6.056, 23.946], [4.152, 7.808, 22.844], [8.068, 8.914, 14.754], [0.17, 9.934, 18.082], [1.565, 2.556, 23.943], [0.27, 0.81, 24.317], [9.599, 0.271, 13.247], [9.403, 4.307, 22.843], [9.402, 7.809, 22.844], [0.269, 7.812, 24.319], [0.315, 2.561, 22.36], [8.297, 5.51, 18.327], [9.304, 4.232, 20.735], [8.583, 6.09, 20.115], [5.601, 3.531, 16.74], [3.038, 9.556, 22.555], [2.26, 5.246, 18.275], [9.331, 2.402, 16.541], [7.961, 0.806, 24.366], [4.543, 8.686, 16.391], [4.759, 10.653, 16.963], [6.624, 10.583, 16.494], [2.71, 7.804, 24.368], [3.037, 2.559, 22.554], [6.657, 3.666, 19.992], [8.287, 9.558, 22.555], [8.618, 5.891, 16.477], [2.711, 4.306, 24.369], [0.925, 1.716, 16.813], [9.401, 0.808, 22.842], [8.178, 9.543, 18.988], [8.234, 2.444, 20.151], [1.434, 8.837, 19.97], [4.15, 0.808, 22.842], [5.519, 0.812, 24.316], [0.316, 6.062, 22.361], [8.288, 2.558, 22.553], [5.519, 7.81, 24.319], [6.474, 9.422, 20.366], [0.316, 9.56, 22.359], [3.932, 0.668, 15.1], [1.417, 1.681, 13.629], [6.816, 6.056, 23.945], [5.566, 9.56, 22.36], [4.501, 8.21, 20.756], [5.319, 3.371, 14.741], [7.961, 4.306, 24.368], [10.056, 9.61, 20.029], [5.179, 2.047, 18.093], [5.502, 9.052, 13.484], [5.28, 9.611, 18.765], [3.457, 8.765, 14.353], [1.283, 3.094, 19.165], [3.303, 2.576, 14.305], [1.57, 4.715, 20.268], [8.498, 2.195, 18.272], [3.403, 7.726, 18.514], [9.806, 5.738, 14.718], [10.35, 8.663, 14.293], [9.27, 0.422, 16.119], [6.723, 1.006, 20.424], [10.272, 4.24, 16.896], [1.262, 7.429, 17.715], [1.216, 5.596, 12.897], [5.367, 7.286, 18.008], [7.611, 3.892, 16.068], [1.71, 4.206, 15.035], [2.757, 10.566, 17.963], [7.286, 9.828, 13.058], [1.618, 6.844, 15.267], [7.526, 3.549, 13.551], [7.037, 7.279, 16.723]]}, "run_times": ["melt and quench of 2 cells with the learned potential PET-MAD, 64 runs (168 atoms): 1,933 to 6,230 s each on 4 vCPUs (AMD EPYC, Intel Xeon).", "r²SCAN relaxation, 128 runs (168 atoms): 371 to 2,107 s each on 16 vCPUs (AMD EPYC, Intel Xeon).", "HSE06 single point, 4 runs (168 atoms): 621 to 896 s each on 16 vCPUs (AMD EPYC, Intel Xeon)."]}